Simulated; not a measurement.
{"formula": "Mg3Ru2Ga3", "space_group": "P-62m", "property": "orbital make-up of the electronic states", "method": {"name": "r²SCAN, with Löwdin's projections of the states", "program": "our DFT code", "known_error": "In our tests on 61 crystals, our DFT code and VASP agreed within 0.05 eV on a centre and 1 point on a share nine times in ten, but another choice of orbitals often changes a share by 10 to 60% of itself, and typically moves a centre by 0.1 eV, or by 0.3 for an early metal's d and 0.7 for a metal's p."}, "notes": ["Our DFT code projects the states on free atoms' orbitals, made orthogonal by Löwdin's method, and our own script averages over energy, so counts and shares are approximate.", "A shell's centre is the mean energy of the middle 80% of its filled states, over all its element's atoms, and its marks are the means around their 10% and 90% points. Its count includes its share of the bonds, so a formally empty shell has one too.", "Energies are from the Fermi level, and states are counted down to −12 eV, or −17 for Ga 4s and Ga 4p. A shell may have gaps between its marks, so its centre is a mean and needn't be a level. Weight in a distant band can pull a mark far out, and the centre too.", "Densities of states are of both spins, and are converged to about 5%, except beside narrow peaks and in dips. Those at the Fermi level are averaged over about 0.1 eV, so beside a steep edge they take in its tail.", "The rest of the states lies in shells that aren't named, such as most elements' outer s, or in no orbital, as between the atoms. Most metals' empty p shells aren't projected on, so their neighbours' counts and shares take in part of that weight."], "structure": {"cell": {"a": 7.074, "c": 3.013}, "sites": [["Mg", "3f", 0.2432, 0, 0], ["Ru", "2c", "1/3", "2/3", 0], ["Ga", "3g", 0.5835, 0, 0.5]], "relaxed_in": "r²SCAN", "starting_structure": "a calculated one from the Alexandria database"}, "values": {"filled_shells": {"Ru 4d": {"electrons_per_atom": 7.7, "centre_eV": -2.2, "lower_mark_eV": -4.6, "upper_mark_eV": -0.6}, "Ga 4s": {"electrons_per_atom": 1.3, "centre_eV": -7.08, "lower_mark_eV": -9.2, "upper_mark_eV": -3.2}, "Ga 4p": {"electrons_per_atom": 2.6, "centre_eV": -3.52, "lower_mark_eV": -7.0, "upper_mark_eV": -1.0}}, "states_at_the_fermi_level_per_eV_per_atom": 0.5, "mean_states_per_eV_per_atom_in_ranges_from_the_fermi_level": {"−1.5 to 0 eV": 0.58, "−0.3 to 0 eV": 0.51, "0 to 0.3 eV": 0.45, "0 to 1.5 eV": 0.43}, "shares_at_the_fermi_level_percent": {"Ru 4d": 47, "Ga 4p": 32, "Ga 4s": 4, "the rest": 18}, "states_at_the_fermi_level_per_eV_per_atom_of_its_element": {"Ru 4d": 0.94, "Ga 4s": 0.049, "Ga 4p": 0.42}}, "ground_state": {"method": "r²SCAN", "program": "our DFT code", "energy_above_hull_meV_per_atom": 99, "magnetic_order": "none"}, "notes_on_the_results": {"notes": ["Within 1.5 eV of the Fermi level the density of states, per eV and atom and averaged over about 0.1 eV, is highest (0.79) at −1.30 eV. Within 1.5 eV of the Fermi level it is lowest (0.33) at +0.75 eV."]}, "run_times": {"this_property": ["Our DFT code, r²SCAN single point with density of states (8 atoms, 432 k-points, 2,662-point k-mesh for the density of states): 34 s on 4 vCPUs (AMD EPYC)."]}}